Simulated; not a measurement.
{"material": "amorphous Zr₅₅Nb₂₅Al₂₀ oxide", "family": "optical oxide films and glasses", "design": {"base": "Zr", "second": "Nb", "second_percent": 25, "third": "Al", "third_percent": 20, "fourth": null, "fourth_percent": 0}, "nominal_atomic_percent": {"Al": 6.61, "Nb": 8.26, "O": 66.94, "Zr": 18.18}, "method": "One cell of this glass, which learned potentials quenched from the melt and DFT then relaxed. One cell's values scatter about the glass's. Springs kept the hot anions from pairing. So fast a quench leaves more disorder than a real glass has, and the composition may really crystallise or unmix. VASP then calculated the cells in r²SCAN+rVV10 at one k-point, without spin. A cell counts as relaxed if no force is over 0.15 eV/Å. A learned potential proposes how the ions follow a strain or a field, and directions in which it slides are pinned. That can leave one cell's modulus a fifth too high. The moduli are Voigt's averages, an upper bound. Neighbours are counted within 1.32 times the cation's usual distance to its three nearest anions, and their means are over the cations. The mean bond length averages each kind of bond's median. The formation energy is from the elements' crystals and molecules, whose runs had their own cutoff and k-meshes, with no correction. The electrons' responses are plain r²SCAN's. The spectrum is of independent electrons on a finer mesh, with the empty bands raised by HSE06's shift. Tauc's line is fitted where α is 30,000 to 200,000 per cm, and no gap is given where it ends well below the cells' lowest transitions. The index is at 633 nm, from ε∞ in a finite field, with that spectrum's dispersion.", "check_against_measurements": {"summary": "Against measurements on dense films and bulk glasses of oxides and oxynitrides, this method's mean error, and its root-mean-square error in a change, were: density 1% low and 5% (45 cases); Young's modulus 18% low and 21% (29 cases); index 1% high and 3% (34 cases); dielectric constant κ 3% low and 37% (76 cases); Tauc gap 13% low and 23% (31 cases, and 1 with no value). Over amorphous materials of all sorts, they were 1% high and 2% for 50 bond lengths, and 1% high and 13% for 53 coordination numbers. No formation energy or thermal conductivity was compared.", "properties": {"density": {"bar": "met", "least_change_taken_as_resolved": "12%"}, "Young's modulus": {"bar": "missed, with an error in a change of 21% (23% among films), against a bar of 11% and 64% for predicting no change", "least_change_taken_as_resolved": "26%"}, "refractive index": {"bar": "missed, with an error in a change of 4.1% among films, against a bar of 3.5% and 19% for predicting no change", "least_change_taken_as_resolved": "7%"}, "dielectric constant κ": {"bar": "missed, with an error in a change of 37% (45% among films), against a bar of 15% and 90% for predicting no change", "least_change_taken_as_resolved": "57%"}, "Tauc gap": {"bar": "missed, with an error in a change of 23%, against a bar of 9% and 39% for predicting no change", "least_change_taken_as_resolved": "26%"}, "mean bond length": {"bar": "missed, with an error in a change of 2.7% among films, against a bar of 2% and 22% for predicting no change", "least_change_taken_as_resolved": "4%"}, "mean coordination number": {"bar": "missed, with an error in a change of 13% (15% among films), against a bar of 10% and 69% for predicting no change", "least_change_taken_as_resolved": "17%"}}}, "known_limit": "In the comparison with measurements, five of nine films with much La or Zr had a calculated κ of 1.6 to 1.8 times the measured one, though two of LaLuO₃ had a third too little. So a rise in κ that comes from adding either may not be real.", "atoms_in_the_cell": {"Al": 6, "Nb": 8, "O": 65, "Zr": 18}, "density_g_per_cm3": 5.146, "youngs_modulus_gpa": 142.823, "mean_coordination": 6.312, "mean_bond_length_angstrom": 2.07, "formation_energy_ev_per_atom": -3.377, "static_dielectric_constant": 22.85, "refractive_index": 2.176, "tauc_gap_ev": 4.259, "bulk_modulus_gpa": 124.926, "shear_modulus_gpa": 54.535, "electronic_dielectric_constant": 4.55, "hse06_gap_between_levels_at_gamma_ev": 4.254, "failures": [], "structure_from_the_learned_potential": {"cubic_cell_side_angstrom": 10.511, "positions_angstrom": {"Al": [[9.459, 0.038, 8.286], [9.276, 7.95, 7.177], [4.707, 3.94, 6.869], [7.057, 1.821, 2.617], [2.529, 9.847, 2.163], [7.522, 4.647, 2.524]], "Nb": [[6.663, 9.822, 8.885], [7.637, 5.059, 5.585], [1.757, 2.342, 8.77], [9.668, 2.746, 6.832], [1.922, 2.742, 1.585], [10.295, 6.137, 1.162], [5.054, 4.56, 10.308], [0.289, 4.379, 3.764]], "O": [[8.223, 6.198, 1.985], [10.402, 1.608, 8.443], [3.579, 5.892, 3.02], [4.994, 8.037, 1.846], [2.218, 8.94, 0.67], [4.164, 10.509, 2.081], [5.431, 2.577, 2.172], [9.442, 4.882, 10.49], [10.124, 9.896, 9.904], [7.43, 9.339, 4.847], [5.73, 2.893, 10.038], [7.94, 3.175, 1.618], [2.179, 0.655, 8.033], [1.545, 0.791, 2.204], [9.788, 7.524, 5.55], [0.848, 3.696, 7.638], [3.38, 2.846, 7.793], [4.145, 4.634, 5.279], [8.175, 9.195, 7.771], [1.114, 4.692, 1.973], [5.418, 2.289, 6.423], [8.942, 0.909, 6.69], [9.368, 4.872, 6.626], [1.943, 7.58, 5.934], [2.558, 8.51, 8.438], [7.773, 6.789, 7.112], [1.454, 5.19, 4.979], [6.857, 5.741, 9.869], [9.434, 1.101, 1.257], [5.647, 8.287, 8.257], [6.12, 10.369, 6.934], [5.883, 5.163, 1.7], [8.007, 0.67, 9.42], [7.432, 8.534, 2.313], [3.495, 4.191, 0.785], [1.438, 6.584, 0.221], [4.634, 6.917, 6.457], [2.909, 1.818, 0.044], [9.739, 7.813, 0.593], [7.221, 6.716, 4.646], [5.967, 0.915, 3.959], [4.974, 8.359, 4.552], [2.637, 8.326, 3.135], [0.089, 9.228, 7.613], [8.532, 3.398, 8.606], [4.432, 6.695, 10.378], [6.382, 4.706, 6.817], [2.909, 2.964, 3.126], [6.762, 0.433, 1.451], [0.224, 2.727, 2.681], [4.606, 4.912, 8.495], [7.213, 8.693, 10.314], [9.721, 9.476, 2.818], [0.086, 2.808, 5.161], [8.369, 1.418, 3.793], [10.097, 6.806, 8.36], [5.061, 0.327, 9.31], [3.563, 10.26, 6.019], [8.963, 4.657, 3.888], [7.995, 3.009, 5.883], [10.494, 6.538, 3.042], [6.581, 4.184, 4.002], [0.778, 10.485, 4.986], [0.702, 2.932, 10.423], [2.301, 5.854, 8.035]], "Zr": [[8.72, 9.797, 0.961], [6.54, 7.105, 0.998], [3.117, 7.123, 1.454], [0.864, 5.828, 6.828], [4.89, 1.31, 0.7], [8.879, 7.787, 3.763], [5.822, 9.548, 3.149], [4.582, 4.138, 3.333], [0.923, 8.401, 9.639], [1.744, 9.57, 6.414], [9.144, 2.638, 10.496], [8.401, 5.402, 8.67], [7.119, 1.149, 5.581], [3.454, 6.949, 4.768], [4.269, 0.921, 7.387], [10.302, 0.857, 3.499], [3.927, 7.001, 8.364], [6.323, 8.171, 6.187]]}}, "structure_relaxed_by_dft": {"cubic_cell_side_angstrom": 10.5, "positions_angstrom": {"Al": [[9.451, 0.038, 8.278], [9.272, 7.942, 7.174], [4.719, 3.927, 6.868], [7.034, 1.826, 2.611], [2.52, 9.84, 2.186], [7.519, 4.637, 2.519]], "Nb": [[6.667, 9.814, 8.877], [7.634, 5.043, 5.568], [1.761, 2.333, 8.761], [9.667, 2.738, 6.821], [1.919, 2.748, 1.575], [10.278, 6.126, 1.148], [5.046, 4.544, 10.302], [0.297, 4.396, 3.752]], "O": [[8.207, 6.178, 1.957], [10.393, 1.606, 8.439], [3.563, 5.887, 3.01], [4.978, 8.029, 1.852], [2.218, 8.934, 0.691], [4.155, 10.496, 2.092], [5.402, 2.574, 2.164], [9.433, 4.864, 10.471], [10.111, 9.888, 9.893], [7.427, 9.333, 4.838], [5.714, 2.88, 10.006], [7.907, 3.164, 1.604], [2.18, 0.645, 8.038], [1.547, 0.802, 2.218], [9.784, 7.526, 5.548], [0.839, 3.686, 7.615], [3.377, 2.842, 7.784], [4.154, 4.609, 5.279], [8.178, 9.186, 7.774], [1.12, 4.714, 1.961], [5.427, 2.275, 6.438], [8.943, 0.904, 6.683], [9.36, 4.87, 6.608], [1.949, 7.569, 5.943], [2.579, 8.508, 8.44], [7.774, 6.79, 7.103], [1.461, 5.185, 4.978], [6.842, 5.72, 9.856], [9.433, 1.099, 1.254], [5.66, 8.259, 8.257], [6.112, 10.345, 6.939], [5.862, 5.154, 1.701], [8.001, 0.685, 9.404], [7.422, 8.52, 2.31], [3.458, 4.165, 0.762], [1.429, 6.584, 0.207], [4.635, 6.902, 6.442], [2.906, 1.787, 0.049], [9.736, 7.818, 0.61], [7.22, 6.702, 4.632], [5.951, 0.928, 3.955], [4.981, 8.356, 4.547], [2.622, 8.322, 3.158], [0.095, 9.216, 7.609], [8.542, 3.389, 8.572], [4.428, 6.679, 10.374], [6.396, 4.702, 6.827], [2.861, 2.997, 3.143], [6.757, 0.432, 1.449], [0.19, 2.76, 2.629], [4.61, 4.904, 8.485], [7.21, 8.683, 10.305], [9.713, 9.48, 2.834], [0.085, 2.803, 5.129], [8.351, 1.428, 3.781], [10.083, 6.802, 8.358], [5.057, 0.31, 9.31], [3.566, 10.24, 6.007], [8.944, 4.635, 3.873], [7.985, 3.002, 5.871], [10.467, 6.512, 3.044], [6.571, 4.169, 3.993], [0.779, 10.496, 4.987], [0.71, 2.934, 10.4], [2.29, 5.851, 8.064]], "Zr": [[8.72, 9.778, 0.971], [6.524, 7.094, 0.993], [3.102, 7.117, 1.441], [0.872, 5.815, 6.833], [4.876, 1.294, 0.694], [8.876, 7.801, 3.77], [5.814, 9.541, 3.14], [4.562, 4.131, 3.336], [0.93, 8.4, 9.625], [1.741, 9.561, 6.4], [9.133, 2.626, 10.479], [8.38, 5.394, 8.651], [7.115, 1.144, 5.568], [3.446, 6.973, 4.743], [4.265, 0.908, 7.381], [10.291, 0.896, 3.5], [3.938, 6.994, 8.35], [6.318, 8.151, 6.186]]}}, "run_times": ["melt and quench on the learned potential PET-MAD-S 1.6 (with VASP's single points, to correct its pressure), 6 runs (97 to 103 atoms): 2,845 to 6,579 s each on 4 vCPUs (AMD EPYC, Intel Xeon).", "r²SCAN+rVV10 relaxation in VASP, 6 runs (97 to 103 atoms): 214 to 825 s each on 16 vCPUs (AMD EPYC, Intel Xeon).", "r²SCAN response to a field in VASP, 4 runs (97 to 103 atoms): 1,062 to 1,301 s each on 16 vCPUs (Intel Xeon).", "r²SCAN+rVV10 force constants in VASP, 4 runs (97 to 103 atoms): 393 to 776 s each on 16 vCPUs (AMD EPYC, Intel Xeon).", "r²SCAN+rVV10 elastic constants in VASP, 6 runs (97 to 103 atoms): 702 to 1,089 s each on 16 vCPUs (AMD EPYC, Intel Xeon).", "HSE06 levels in VASP, 4 runs (97 to 103 atoms): 171 to 319 s each on 16 vCPUs (AMD EPYC, Intel Xeon).", "r²SCAN optical spectrum in VASP, 4 runs (97 to 103 atoms): 527 to 1,328 s each on 16 vCPUs (AMD EPYC, Intel Xeon)."]}